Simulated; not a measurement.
{"film": "amorphous In–Ga oxide (In:Ga = 2:1)", "defect": "a proton", "series": "Protons in whole cells of amorphous In–Ga–Zn oxides, from film to film", "method": "Plane-wave PAW DFT in our DFT code, at the one k-point (¼, ¼, ¼) and at the film's own fixed lattice. r²SCAN found the structures, with the middle of a smooth cutoff at 330 eV in the searches and then at 540 eV. HSE06, DD-PBE0 and HISS are single points at those structures, at 510 eV. DD-PBE0 has 1/ε∞ = 0.259 of exact exchange, by the film's calculated ε∞, and HISS is a double range-separated hybrid. An even number of electrons was relaxed without spin, and then tested for a lower magnetic state in r²SCAN, but not in the hybrids. \"HSE06, relaxed\" has each structure converged again in HSE06. The search alone was at the k-point (½, ½, ½). A site is named by the metals about its O in the perfect film. The proton was relaxed from three starts on every O, and from more on the lower ones, with no anneal of the film. The hydride was relaxed in holes throughout the cell, and again about the lowest. A minimum or a hop wasn't kept if its atoms that move over 0.5 Å are 20 or more, and form a chain across the cell, and so join their own images. A glass can relax for good when it's disturbed. So at low or limiting minima the defect was undone and the film relaxed, and any gain of over 0.05 eV was added back there, and at each minimum that is nearer to that film than to the first. That test can miss a gain, so a low site may still owe some of its depth to one. It can also find a gain that a form hadn't taken, which puts that form too high. H⁻ was also searched at a few single sites of the same cell, at (¼, ¼, ¼) and with its hops. The lowest of those forms count too where, after tests for a chain and for a gain, they lie clearly under the others in r²SCAN or in a hybrid's single point. At −1, H was also searched throughout the cell as a hydroxyl beside two electrons that metals trap, mostly by drawing two metals together as the O between them made way. That search was at (¼, ¼, ¼), and passed over any form whose undoing left the glass itself lower. Each such form has its own correction for images. It had no hops, so how fast it arises is unknown. Hops between those minima were then tried in rounds, the likeliest to carry the flow first, by nudged elastic bands or from guessed saddles, and each saddle was converged and relaxed down both sides. It gets the lesser of their gains, and lies no lower than either. A converged elastic band also joins its own ends, at its top, and a low one that failed to was run longer, with twice the images. A band can step over a narrow saddle or a gain, or pass through a minimum or a hop that spans the cell, and so may join its ends too low. The search paired only minima whose O lie within 3.5 Å in the perfect film, and tried at most two hops between two O. But the film can shift two O together, so a last stage also allowed pairs whose O lie further apart, and any hop that was guessed to be low. It tried those that were likely to lower the way across, in up to six rounds. The long-range barrier is the top of the lowest way that was found from a site to its own periodic image, over the cell's lowest site, without the zero-point energy. The diffusivity D is that of one defect in equilibrium on the whole periodic network, as the mean of three axes. The search aims at the lowest way in any direction, so D is often that of one channel, which repeats from cell to cell. Rates are from harmonic transition-state theory with quantum modes and no thermal expansion, times Skodje and Truhlar's tunnelling factor for a parabolic barrier. A prefactor is one saddle's rate divided by exp(−barrier/kT), so it includes the zero-point energy, which the barrier leaves out. Every method's rate has r²SCAN's prefactor, in which any other mode within 15 cm⁻¹ of zero counts as 15. The modes are the whole cell's, at the search's settings. A site's share of the time includes its vibrations' free energy, and a rate from the lowest site counts only for that site's share. Only the sites and saddles that matter most were converged at 540 eV, and have their own hybrids and modes. The rest keep the search's energies, moved as those moved on average, though a hybrid can reorder them by a few tenths of an eV. A linear fit of ours, of the hybrids' energies to interatomic distances, then picked any further minima of charge +1 that a hybrid might put under the lowest, and up to three of those were converged too. One was passed over if it lay in another relaxed film, or if its own or a neighbour's undoing showed a gain in r²SCAN, or by that fit one of over half its depth in a hybrid. No value is the fit's. It also picked saddles to converge, where their assumed heights made a hybrid's way across seem too low or too high. A step's free energy is never taken as lower than that of either end. Where unconverged minima more than halved D in that way, the weightiest were converged too. A missed hop would make D too low, and a missed deeper site too high. A real film also has rarer and deeper sites than one cell, and other defects that trap, so fewer defects should move more slowly there. A formation energy has the Fermi level at the same method's conduction edge, with the atoms at rest, counts O from ½O₂ and H from ½H₂, and has Kumagai and Oba's correction for a charge's images, as the mean over the cell's converged structures at that charge. The level is the Fermi level at which the lowest forms that were found at the two charges tie, wherever they lie in the cell. It's counted from that edge, so one in the gap is negative. D at the edge is for the Fermi level at the conduction edge, if the proton freely becomes the cell's lowest hydride or, where that was searched, its lowest hydroxyl beside two trapped electrons, which are assumed not to move. It counts H's own three modes in each. A hydride can in fact hop, which may raise it by several decades where the (+1/−1) level is in the gap, while a lower form at −1 would lower it. In, Ga and Zn count as bonded to O within 2.65, 2.35 and 2.5 Å, and to H within 2.45, 2.2 and 2.25. A bond to O is broken or made if it passes that by 0.15 Å on both sides.", "film's_making": "The film is modelled by 8 cubic, periodic and stoichiometric cells of 180 atoms, with no surface and no hydrogen of their own. A learned potential cooled each from a melt, at 10 K/ps from 1,900 to 700 K, at no pressure. r²SCAN relaxed the cells to zero pressure, though a cube keeps a shear stress of about 1 GPa, and aged them: it put a vacancy (neutral, and +2) or a proton at each O, or a hydride beside each metal atom, relaxed, undid that and relaxed again, and kept any form that was over 0.04 eV lower with no O–O or metal–metal bond. A wider search can still find lower ones. A sputtered or ALD film isn't made so, and its structure may differ.", "known_errors": "In six cells of different compositions, r²SCAN's search went on with more starts at every O and about 70% more hops, but within its limits on which minima it pairs. That moved the barrier by at most 0.04 eV (3%), and D at 300 °C by at most 0.4 of a decade. An anneal by a learned potential, of 32 ps at up to 900 K, then led to a deeper site in two, by 0.12 and 0.18 eV (9 and 15% of the barrier, and about a decade in D), or in all six, by up to 0.5, if changes that span the cell count. In 14 cells the lowest site and the two weightiest saddles were converged again in a cell eight times as large, in r²SCAN at the lower cutoff and with no new search. The heights of 27 saddles moved by 0.12 eV (root mean square; 9% of the mean barrier), and by up to 0.3, while 1 didn't converge. None of those cells was of lowered density. Some of a site's depth in a hybrid may be a gain of the film's that r²SCAN lacks. The remaining tests were of single hops in such films. At the full cutoff and with opposite finite differences, 12 hops' r²SCAN prefactors moved by 0.08 of a decade (root mean square; 20%), but the harmonic approximation itself wasn't tested. At the same structures, 31 r²SCAN barriers differed in VASP by 0.05 eV (root mean square; 6%). Against the RPA at the same structures, 36 barriers of defects with H were on average 12% lower in r²SCAN, and 7 to 8% in HSE06 and DD-PBE0, while HISS's scattered by 12%. For 24 of bare vacancies, the root mean square difference was 5% in HSE06 and DD-PBE0, 10% in r²SCAN and 14% in HISS.", "lab_check": "For H⁺ in crystalline In₂O₃, HSE06's diffusivity at 450 °C was 6 times the measured one, within our bar of 30 times, but its activation energy was 44% (0.21 eV) too high, which misses our bar of 25%. In amorphous InGaZnO₄, HSE06's diffusivity (a geometric mean of eight cells) was off from four measured ones by a factor of 12 (from the logarithms' root mean square), within the bar of 30, being about 12 times too low at 100 °C and 19 times too high at 400. Its activation energy was 54% (0.44 eV) over the slope through those four, which misses the bar of 25%, and the other methods' were 46 to 68% over. The search was widened after the first comparison, in which HSE06 had a factor of 14 and 61%. The four are from one study, by way of a later paper's figure, of films rich in H whose ratio we took to be 1:1:1, and don't lie on one line: deuterium's slope up to 200 °C is 0.89 eV, and H's from 300 °C is 1.29. In crystalline ZnO, where we set no bar as measured slopes disagree, HSE06's diffusivity at 300 °C was about 85 times two measured ones, which traps may lower. Models of films' anneals and transistors' drift that were built on like calculations have missed their tests against measurements.", "cell": {"name": "cell 6", "atoms": "In48 Ga24 O108", "side_Å": 13.28, "film's_density_g/cm³": 6.44, "defects_per_cm³": "4e+20"}, "search": "480 relaxations and 371 tried hops (11 of them in the last stage) gave 308 minima and 298 saddles that were kept. Of those, 4 sites and 14 tops were converged at 540 eV and kept, which in r²SCAN at 300 °C have 98% of the defect's time and 67% of the resistance. The main ones are given.", "lowest_sites": [{"site": "O 133 (In2Ga)", "hydrogen": [{"nearest_O_Å": 0.976, "next_O_Å": 1.78, "between_those_O_Å": 2.55, "nearest_O's_metals": "Ga at 1.84 Å (4 O), In at 2.21 Å (6 O)", "Bader_charge_e": 0.64}], "film's_change": {"furthest_move": "O by 0.36 Å", "bonds_broken": "1 In–O"}, "over_the_lowest_eV": {"r²SCAN": 0.0, "HSE06": 0.0, "DD-PBE0": 0.0, "HISS": 0.0, "HSE06, relaxed": 0.0}, "share_of_the_defect's_time_in_r²SCAN": {"100 °C": "96%", "400 °C": "84%"}}, {"site": "O 151 (Ga3)", "hydrogen": [{"nearest_O_Å": 0.997, "next_O_Å": 1.75, "between_those_O_Å": 2.74, "nearest_O's_metals": "Ga at 1.88 Å (4 O), Ga at 1.98 Å (5 O)", "Bader_charge_e": 0.63}], "film's_change": {"furthest_move": "O by 0.37 Å", "bonds_broken": "1 Ga–O"}, "over_the_lowest_eV": {"r²SCAN": 0.08, "HSE06": 0.12, "DD-PBE0": 0.13, "HISS": 0.18, "HSE06, relaxed": 0.13}, "share_of_the_defect's_time_in_r²SCAN": {"100 °C": "3%", "400 °C": "7%"}}], "lowest_way_across_in_r²SCAN": {"steps": 20, "sites": "O 149 (In2Ga), O 133 (In2Ga), O 86 (In3Ga), O 178 (In2Ga), O 93 (Ga3), O 94 (InGa2), O 151 (Ga3), O 150 (InGa2), O 129 (In4), O 91 (In4), O 153 (In3), O 149 (In2Ga)"}, "limiting_steps": [{"step": "the proton moves to another O", "top": "a saddle", "sites": ["In2Ga", "In4"], "H_moves_Å": 1.37, "film's_change": {"furthest_move": "O by 1.03 Å", "move_over_0.5_Å": "3 O", "bonds_broken": "2 In–O", "bonds_made": "1 In–O"}, "hydrogen": [{"nearest_O_Å": 1.226, "next_O_Å": 1.27, "between_those_O_Å": 2.49, "nearest_O's_metals": "In at 2.16 Å (6 O), In at 2.18 Å (6 O), In at 2.25 Å (6 O)", "Bader_charge_e": 0.6}], "atoms_within_3.5_Å_of_the_moving_H_xyz": "H 0.00 0.00 0.00; O -1.09 -0.05 0.55; O 1.17 0.19 -0.45; Ga 2.08 -1.11 0.54; In -2.09 0.93 -1.13; O 1.01 -1.30 2.01; In -0.20 0.39 2.57; In 1.50 2.28 -0.03; O -1.72 -1.11 -1.87; O -0.57 2.68 -0.51; In -2.27 -1.85 0.35; O 1.33 1.95 2.02; O -1.01 1.37 -2.86; O 2.05 -2.65 -0.43; In -0.30 -0.67 -3.32", "imaginary_wavenumber_cm⁻¹": 1034, "over_the_lowest_site_eV": {"r²SCAN": 1.51, "HSE06": 1.6, "DD-PBE0": 1.62, "HISS": 1.82, "HSE06, relaxed": 1.61}, "prefactor_from_r²SCAN's_lowest_site_THz": {"100 °C": 1700.0, "200 °C": 560.0, "300 °C": 290.0, "400 °C": 190.0}, "share_of_the_network's_resistance_in_r²SCAN": {"100 °C": "50%", "400 °C": "24%"}}, {"step": "the proton turns on its O", "top": "a saddle", "sites": ["In2Ga"], "H_moves_Å": 2.51, "film's_change": {"furthest_move": "In by 0.81 Å", "move_over_0.5_Å": "1 In and 1 O", "bonds_broken": "1 In–O and 2 Ga–O", "bonds_made": "1 In–O"}, "hydrogen": [{"nearest_O_Å": 0.965, "next_O_Å": 2.45, "between_those_O_Å": 3.29, "nearest_O's_metals": "Ga at 1.90 Å (4 O), In at 2.26 Å (5 O)", "Bader_charge_e": 0.54}], "atoms_within_3.5_Å_of_the_moving_H_xyz": "H 0.00 0.00 0.00; O -0.76 0.57 0.18; Ga -2.08 -0.02 -1.05; O 1.65 -0.69 -1.68; In 0.78 -2.26 -0.73; In 0.51 2.31 0.85; O -1.09 -1.20 -2.12; O 2.33 1.38 0.96; O -1.00 -1.30 2.41; O 1.57 -2.31 1.14; In 2.84 -0.61 1.57; O -1.00 -3.22 -0.46; O -0.01 3.31 -0.88; In -1.81 0.62 2.86", "imaginary_wavenumber_cm⁻¹": 390, "over_the_lowest_site_eV": {"r²SCAN": 1.39, "HSE06": 1.42, "DD-PBE0": 1.43, "HISS": 1.54, "HSE06, relaxed": 1.43}, "prefactor_from_r²SCAN's_lowest_site_THz": {"100 °C": 12.0, "200 °C": 12.0, "300 °C": 12.0, "400 °C": 13.0}, "share_of_the_network's_resistance_in_r²SCAN": {"100 °C": "14%", "400 °C": "12%"}, "sets_the_barrier_in": ["r²SCAN", "HISS"]}, {"step": "the proton moves to another O", "top": "a saddle", "sites": ["In2Ga", "In3Ga"], "H_moves_Å": 1.85, "film's_change": {"furthest_move": "In by 1.04 Å", "move_over_0.5_Å": "1 In and 1 O", "bonds_broken": "3 In–O", "bonds_made": "2 In–O"}, "hydrogen": [{"nearest_O_Å": 1.174, "next_O_Å": 1.26, "between_those_O_Å": 2.42, "nearest_O's_metals": "In at 2.11 Å (5 O), In at 2.25 Å (6 O), In at 2.29 Å (6 O)", "Bader_charge_e": 0.6}], "atoms_within_3.5_Å_of_the_moving_H_xyz": "H 0.00 0.00 0.00; O -0.16 0.64 0.97; O -0.11 -0.63 -1.09; Ga 0.43 -2.15 -0.20; In -0.59 2.10 -0.49; In -1.92 -0.59 1.78; O -0.82 -2.29 1.14; O 2.16 -1.84 0.36; In 0.93 -0.05 -2.84; In 1.46 1.84 1.97; O 1.32 2.80 0.00; O 2.57 0.52 -1.79; O -0.13 1.99 -2.59; O -2.50 1.73 -1.24", "imaginary_wavenumber_cm⁻¹": 702, "over_the_lowest_site_eV": {"r²SCAN": 1.46, "HSE06": 1.48, "DD-PBE0": 1.49, "HISS": 1.58, "HSE06, relaxed": 1.48}, "prefactor_from_r²SCAN's_lowest_site_THz": {"100 °C": 110.0, "200 °C": 51.0, "300 °C": 32.0, "400 °C": 23.0}, "share_of_the_network's_resistance_in_r²SCAN": {"100 °C": "9%", "400 °C": "5%"}, "sets_the_barrier_in": ["DD-PBE0"]}, {"step": "the proton turns on its O", "top": "a saddle", "sites": ["In3"], "H_moves_Å": 1.46, "film's_change": {"furthest_move": "O by 1.33 Å", "move_over_0.5_Å": "6 O and 5 In", "bonds_broken": "6 In–O", "bonds_made": "3 In–O and 2 Ga–O"}, "hydrogen": [{"nearest_O_Å": 0.971, "next_O_Å": 2.14, "between_those_O_Å": 2.89, "nearest_O's_metals": "In at 2.23 Å (6 O), In at 2.25 Å (6 O), In at 2.39 Å (6 O)", "Bader_charge_e": 0.54}], "atoms_within_3.5_Å_of_the_moving_H_xyz": "H 0.00 0.00 0.00; O 0.65 0.11 -0.71; O -1.73 1.12 0.58; In -1.66 -1.05 1.22; In -0.02 2.26 -0.65; O -0.18 -2.35 0.46; In -0.15 -1.72 -1.71; In 2.23 0.08 1.08; O -2.09 -1.02 -0.99; O 0.74 -0.26 2.44; O 1.12 2.13 1.13; In -2.69 0.87 -1.61; O 2.68 -2.01 0.83", "imaginary_wavenumber_cm⁻¹": 47, "over_the_lowest_site_eV": {"r²SCAN": 1.39, "HSE06": 1.48, "DD-PBE0": 1.49, "HISS": 1.67, "HSE06, relaxed": 1.47}, "prefactor_from_r²SCAN's_lowest_site_THz": {"100 °C": 4.7, "200 °C": 4.6, "300 °C": 4.6, "400 °C": 4.6}, "share_of_the_network's_resistance_in_r²SCAN": {"100 °C": "1%", "400 °C": "2%"}, "sets_the_barrier_in": ["HSE06", "HSE06, relaxed"]}], "long-range_barrier_eV": {"r²SCAN": 1.39, "HSE06": 1.48, "DD-PBE0": 1.49, "HISS": 1.54, "HSE06, relaxed": 1.47}, "its_range_across_methods": {"eV": 0.15, "percent_of_their_mean": 10}, "that_barrier_plus_the_lowest_site's_formation_energy_eV": {"r²SCAN": 0.01, "HSE06": 0.21, "DD-PBE0": 0.56, "HISS": 0.56, "HSE06, relaxed": 0.23}, "level_(+1/−1)_between_the_lowest_forms,_with_H⁻_alone_at_−1,_from_the_conduction_edge_eV": {"r²SCAN": 1.14, "HSE06": 0.97, "DD-PBE0": 0.63, "HISS": 0.57, "HSE06, relaxed": 0.94}, "that_level_with_the_lower_of_H⁻_and_a_hydroxyl_beside_two_trapped_electrons_eV": {"r²SCAN": 0.74, "HSE06": 0.53, "DD-PBE0": 0.2, "HISS": 0.21, "HSE06, relaxed": 0.5}, "methods_agree_on_that_one's_sign": true, "diffusivity": {"100 °C": {"log10_of_D_in_cm²/s": {"r²SCAN": -19.1, "HSE06": -19.9, "DD-PBE0": -20.1, "HISS": -21.6, "HSE06, relaxed": -19.9}, "range_in_decades": 2.5, "log10_of_D_at_the_edge": "the same", "proton's_over_deuteron's_in_r²SCAN": 2.8}, "200 °C": {"log10_of_D_in_cm²/s": {"r²SCAN": -15.2, "HSE06": -15.9, "DD-PBE0": -16.0, "HISS": -17.3, "HSE06, relaxed": -15.8}, "range_in_decades": 2.1, "log10_of_D_at_the_edge": "the same", "proton's_over_deuteron's_in_r²SCAN": 2.2}, "300 °C": {"log10_of_D_in_cm²/s": {"r²SCAN": -12.7, "HSE06": -13.2, "DD-PBE0": -13.4, "HISS": -14.4, "HSE06, relaxed": -13.2}, "range_in_decades": 1.7, "log10_of_D_at_the_edge": "the same", "proton's_over_deuteron's_in_r²SCAN": 1.9}, "400 °C": {"log10_of_D_in_cm²/s": {"r²SCAN": -11.0, "HSE06": -11.4, "DD-PBE0": -11.5, "HISS": -12.4, "HSE06, relaxed": -11.3}, "range_in_decades": 1.5, "log10_of_D_at_the_edge": "the same", "proton's_over_deuteron's_in_r²SCAN": 1.7}}, "Arrhenius_fit_of_D": {"activation_energy_eV": {"r²SCAN": 1.35, "HSE06": 1.43, "DD-PBE0": 1.44, "HISS": 1.53, "HSE06, relaxed": 1.42}, "log10_of_D0_in_cm²/s": {"r²SCAN": -0.8, "HSE06": -0.7, "DD-PBE0": -0.7, "HISS": -1.0, "HSE06, relaxed": -0.7}}, "notes": ["The defect was undone at 44 minima of charge +1, and the film gained under 0.05 eV at each."], "run_times": ["rough r²SCAN relaxations of a search, in our DFT code, 43 runs (180 atoms): 36 to 248 s each on 4 vCPUs (AMD EPYC, Intel Xeon).", "rough r²SCAN searches for saddles, from guesses or nudged elastic bands, with their descents, in our DFT code, 122 runs (181 atoms): 549 to 4,281 s each on 4 vCPUs (AMD EPYC, Intel Xeon).", "rough r²SCAN searches for saddles, from guesses or nudged elastic bands, with their descents, in our DFT code, 11 runs (181 atoms): 87 to 1,186 s each on 8 vCPUs (AMD EPYC, Intel Xeon).", "rough r²SCAN relaxations of a search, in our DFT code, 7 runs (180 atoms): 60 to 180 s each on 8 vCPUs (Intel Xeon).", "r²SCAN relaxation and single point, in our DFT code, 4 runs (181 atoms): 170 to 455 s each on 8 vCPUs (AMD EPYC, Intel Xeon).", "single points in HSE06, DD-PBE0, HISS, with the search for lower states, in our DFT code, 10 runs (181 atoms): 759 to 1,945 s each on 16 vCPUs (AMD EPYC, Intel Xeon).", "HSE06 relaxation and single point, in our DFT code, 3 runs (181 atoms): 487 to 721 s each on 16 vCPUs (AMD EPYC, Intel Xeon).", "the whole cell's rough r²SCAN force constants, by finite differences, in our DFT code, 10 runs (181 atoms): 7,593 to 31,596 s each on 4 vCPUs (AMD EPYC, Intel Xeon).", "HSE06 relaxation and single point, in our DFT code (181 atoms): 24 s on one H100.", "r²SCAN saddle search and single point, in our DFT code, 14 runs (181 atoms): 199 to 858 s each on 8 vCPUs (AMD EPYC, Intel Xeon).", "HSE06 saddle search and single point, in our DFT code, 9 runs (181 atoms): 33 to 87 s each on one H100.", "HSE06 saddle search and single point, in our DFT code, 5 runs (181 atoms): 656 to 1,212 s each on 16 vCPUs (AMD EPYC, Intel Xeon).", "single points in HSE06, DD-PBE0, HISS, with the search for lower states, in our DFT code, 8 runs (181 atoms): 43 to 68 s each on one H100.", "the whole cell's rough r²SCAN force constants, by finite differences, in our DFT code, 8 runs (181 atoms): 155 to 238 s each on one H100.", "the molecule H₂ in each method, in our DFT code (2 atoms): 61 s on one H200."]}